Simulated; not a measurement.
{"material": "MgNiBi", "structure_type": "space group F-43m", "space_group": "F-43m (216)", "method": "Plane-wave PAW DFT, on a perfect, fully ordered crystal. r²SCAN, PBEsol and RPBE each relaxed it at 0 K within its space group, and searched its primitive cell for a lower electronic or magnetic state. Each keeps its own lattice. The main method is r²SCAN, whose lattice and moments any further method takes, with no such search. Spin–orbit coupling is left out unless it's named. Each film or square line is a flawless single crystal at 295 K, with the bulk's bands, and with walls that are assumed to scatter every electron diffusely. Grain boundaries, liners, surface states and confinement are left out, so the narrowest widths only show that model's limit. It's solved in the relaxation-time approximation, in which each state takes the transport time of the nearest patch of the Fermi surface in the bulk's full Boltzmann solution for scattering by phonons. A mean is over 192 evenly spread orientations, as for long grains in series.", "lab_check": "This model passed its lab check on elemental metals' films. With diffuse faces the main method differed from 16 measured rises in resistivity of thin single-crystal films, of 6 elemental metals and nearly all from one laboratory, by 39% on average (12 too low), where our limit for passing is 50%, and gave about half of the one magnet's. It differed from 12 less certain values by a factor of 1.5 on average. An earlier study of this model missed a stricter limit on more films. Lines are unchecked. No compound has a firm check.", "conventional_cell_by_method": {"r²SCAN": {"a_A": 6.2001}, "PBEsol": {"a_A": 6.1803}, "RPBE": {"a_A": 6.3455}}, "primitive_cell_in_r²SCAN": {"vectors_A": [[0.0, 3.1001, 3.1001], [3.1001, 0.0, 3.1001], [3.1001, 3.1001, 0.0]], "fractional_sites": [["Mg", 0.0, 0.0, 0.0], ["Ni", 0.25, 0.25, 0.25], ["Bi", 0.5, 0.5, 0.5]]}, "largest_difference_from_a_fuller_solution_on_the_Cartesian_axes_at_5_to_20_nm_percent": {"r²SCAN": 0.7, "PBEsol": 0.7, "RPBE": 0.8, "r²SCAN with spin–orbit coupling": 0.6}, "widths_nm": [2, 3, 4, 5, 7, 10, 15, 20, 30, 50], "mean_resistivity_uohm_cm": {"r²SCAN": {"bulk": 9.95, "film": [33.8, 26.7, 22.9, 20.5, 17.6, 15.3, 13.5, 12.6, 11.6, 10.9], "line": [63.9, 46.2, 37.2, 31.8, 25.5, 20.7, 17.0, 15.1, 13.3, 11.9]}, "PBEsol": {"bulk": 9.68, "film": [33.6, 26.5, 22.7, 20.3, 17.4, 15.1, 13.3, 12.3, 11.4, 10.7], "line": [64.1, 46.2, 37.2, 31.7, 25.4, 20.6, 16.8, 14.9, 13.1, 11.6]}, "RPBE": {"bulk": 11.4, "film": [38.1, 30.1, 25.8, 23.1, 19.9, 17.4, 15.3, 14.3, 13.3, 12.5], "line": [71.7, 51.8, 41.8, 35.7, 28.7, 23.4, 19.2, 17.2, 15.1, 13.5]}, "r²SCAN with spin–orbit coupling": {"bulk": 11.8, "film": [40.2, 31.7, 27.1, 24.2, 20.8, 18.1, 15.9, 14.9, 13.8, 12.9], "line": [75.1, 54.2, 43.6, 37.3, 29.9, 24.3, 20.0, 17.8, 15.7, 14.0]}}, "least_and_most_of_the_orientations_tried_in_r²SCAN_uohm_cm": {"film": {"5 nm": [18.5, 22.4], "10 nm": [14.5, 16.1], "20 nm": [12.2, 12.9]}, "line": {"5 nm": [27.4, 34.1], "10 nm": [19.0, 21.7], "20 nm": [14.5, 15.5]}}, "by_top_face_in_r²SCAN_uohm_cm": {"(001), with the current along [110]": {"film": {"5 nm": 20.6, "10 nm": 15.6, "20 nm": 12.7}, "line": {"5 nm": 33.7, "10 nm": 21.4, "20 nm": 15.3}}, "(001), with the current at right angles to [110]": {"film": {"5 nm": 20.6, "10 nm": 15.6, "20 nm": 12.7}, "line": {"5 nm": 33.7, "10 nm": 21.4, "20 nm": 15.3}}, "(110), with the current along [1-10]": {"film": {"5 nm": 18.5, "10 nm": 14.5, "20 nm": 12.2}, "line": {"5 nm": 33.7, "10 nm": 21.4, "20 nm": 15.3}}, "(110), with the current at right angles to [1-10]": {"film": {"5 nm": 18.8, "10 nm": 14.7, "20 nm": 12.4}, "line": {"5 nm": 29.9, "10 nm": 20.2, "20 nm": 15.0}}, "(111), with the current along [10-1]": {"film": {"5 nm": 22.1, "10 nm": 15.9, "20 nm": 12.7}, "line": {"5 nm": 34.1, "10 nm": 21.7, "20 nm": 15.5}}, "(111), with the current at right angles to [10-1]": {"film": {"5 nm": 22.1, "10 nm": 15.9, "20 nm": 12.7}, "line": {"5 nm": 31.5, "10 nm": 20.5, "20 nm": 15.0}}}, "mean_resistivity_of_a_10_nm_line": {"range_across_methods_as_percent_of_their_mean": 17.0, "over_copper's_in_the_same_functional": {"r²SCAN": 2.55, "PBEsol": 2.56, "RPBE": 2.7, "r²SCAN with spin–orbit coupling": 2.99}}, "mean_resistivity_of_a_5_nm_line": {"range_across_methods_as_percent_of_their_mean": 16.0, "over_copper's_in_the_same_functional": {"r²SCAN": 2.19, "PBEsol": 2.21, "RPBE": 2.32, "r²SCAN with spin–orbit coupling": 2.57}}, "run_times": ["r²SCAN relaxation of the crystal, with a search for lower electronic states, in the DFT code (3 atoms): 22 s on 32 vCPUs (AMD EPYC).", "PBEsol relaxation of the crystal, with a search for lower electronic states, in the DFT code (3 atoms): 14 s on 32 vCPUs (AMD EPYC).", "RPBE relaxation of the crystal, with a search for lower electronic states, in the DFT code (3 atoms): 37 s on 32 vCPUs (AMD EPYC 9755).", "r²SCAN phonons and phonon-limited resistivity, in the DFT code (3 atoms): 351 s on 32 vCPUs (AMD EPYC 9755).", "PBEsol phonons and phonon-limited resistivity, in the DFT code (3 atoms): 159 s on 32 vCPUs (Intel Xeon).", "RPBE phonons and phonon-limited resistivity, in the DFT code (3 atoms): 254 s on 32 vCPUs (AMD EPYC 9755).", "r²SCAN with spin–orbit coupling phonons and phonon-limited resistivity, in the DFT code (3 atoms): 951 s on 32 vCPUs (AMD EPYC)."]}